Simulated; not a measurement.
{"material": "amorphous Ge₂₄Sb₂₄Te₅₂", "family": "chalcogenide glasses", "design": {"Ge": 24, "As": 0, "Sb": 24, "Si": 0, "Ga": 0, "chalcogens": {"Te": 100}}, "nominal_atomic_percent": {"Ge": 24, "Sb": 24, "Te": 52.0}, "method": "A learned potential (a NEP fitted to r²SCAN-D3) cooled 16 melts of about 400 atoms from 1400 K at 0.5 K/ps in LAMMPS. The melts were cooled under 0.1 GPa, which was then released. The densities and neighbours are the potential's, at 300 K, over the 11 that stayed amorphous. The mean coordination counts an atom's neighbours, which lie within 1.18 times the sum of the covalent radii. The neighbours are counted in the same way. The rest are means over small cells, which the potential quenched faster. r²SCAN-D3 in the DFT code relaxed the atoms without spin, in a cell whose volume the potential had set, and HSE06 was run on the result. A gap lies between a cell's highest filled and lowest empty levels at Γ. The gap without tail states leaves about four orbitals per hundred atoms out of each band. The formation energy is from the elements' crystals, with no correction. The quench is many orders of magnitude faster than any real melt's, and the glass has no hydrogen or pores, so a deposited film may be denser or lighter. This composition may crystallise or unmix when it is really melted. In tests r²SCAN-D3 lowered the potential's resting cells by 20 to 75 meV/atom, so the potential's structures are approximate.", "check_against_measurements": {"summary": "This method's density was compared with 44 bulk chalcogenide glasses. It was 5% low on average and 12% low at worst, and a change between any two was off by 4.4% (root mean square). Between like glasses of one series it did no better than keeping the volume of an atom constant. The error follows the composition, for a reason that is unchecked. Ge–As–Se glasses with at most 25% Ge and at least 60% Se were 6 to 10% too light and GeS₂ 12%, while selenides with 33 to 40% Ge were within 2%, glasses with Ga within about 3%, and tellurides 0 to 5% too light. The number density is the same quantity over the known mean mass, so it has the same errors. No deposited film was compared, and nor was any gap, formation energy or coordination number.", "properties": {"density": {"bar": "met", "least_change_taken_as_resolved": "13%"}, "number density": {"bar": "met", "least_change_taken_as_resolved": "13%"}}}, "density_g_per_cm3": {"mean": 5.798, "standard_error": 0.013}, "atoms_per_nm3": {"mean": 30.898, "standard_error": 0.069}, "mean_coordination": {"mean": 3.18, "standard_error": 0.022}, "formation_energy_ev_per_atom": {"mean": 0.029, "standard_error": 0.003}, "r2scan_gap_ev": {"mean": 0.416, "standard_error": 0.055}, "r2scan_gap_without_tail_states_ev": {"mean": 0.949, "standard_error": 0.02}, "hse06_gap_ev": {"mean": 0.601, "standard_error": 0.068}, "hse06_gap_without_tail_states_ev": {"mean": 1.2, "standard_error": 0.023}, "each_glass_density_g_per_cm3": [5.807, 5.807, 5.761, 5.757, 5.844, 5.864, 5.812, 5.837, 5.764, 5.805, 5.721], "neighbours": {"Ge": {"Ge": {"number": 0.371, "distance_angstrom": 2.585}, "Sb": {"number": 0.271, "distance_angstrom": 2.783}, "Te": {"number": 2.964, "distance_angstrom": 2.783}}, "Sb": {"Ge": {"number": 0.271, "distance_angstrom": 2.783}, "Sb": {"number": 0.625, "distance_angstrom": 2.983}, "Te": {"number": 2.857, "distance_angstrom": 2.99}}, "Te": {"Ge": {"number": 1.368, "distance_angstrom": 2.783}, "Sb": {"number": 1.319, "distance_angstrom": 2.99}, "Te": {"number": 0.033, "distance_angstrom": 3.071}}}, "small_cells": {"asked": 6, "relaxed": 6, "with_hse06": 6, "whose_relaxation_ended_early": 0, "with_crystalline_order": 0}, "run_times": ["a learned potential's quench at 0.5 K/ps in LAMMPS, 4 melts to a run, 4 runs (400 atoms): 6,516 to 6,586 s each on 4 vCPUs (AMD EPYC).", "a learned potential's quench of 6 small cells in LAMMPS (83 atoms): 302 s on 4 vCPUs (AMD EPYC).", "r²SCAN-D3 relaxation, 6 runs (78 to 83 atoms): 138 to 983 s each on 16 vCPUs (AMD EPYC, Intel Xeon).", "r²SCAN-D3 single point, 6 runs (78 to 83 atoms): 10 to 17 s each on 16 vCPUs (AMD EPYC).", "HSE06 single point, 6 runs (78 to 83 atoms): 31 to 134 s each on 16 vCPUs (AMD EPYC, Intel Xeon)."]}